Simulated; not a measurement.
{"formula": "YCu5", "space_group": "P6/mmm", "property": "surface energy and work function", "of": {"face": "(1 0 -1 1)", "terminations": ["YCu2, with Cu at 0.98 Å beneath it as cut", "Cu, with Cu at 0.49 Å and Cu at 0.98 Å beneath it as cut"]}, "method": {"name": "r²SCAN on a slab", "program": "dft", "known_error": "In our r²SCAN tests, work functions were 0.2 eV too low on average and up to 0.7 (37 faces of 16 crystals), and five elements' mean surface energies within 21% of measurement; compounds' are untested."}, "notes": ["The surface stress is rough: in our test on one face of a metal, it went from 0.8 to 1.9 N/m with the mesh and the thickness.", "The cut breaks 30.4 Cu–Cu (2.48 to 2.89 Å) and 30.4 Y–Cu (2.89 to 3.21 Å) bonds per nm², for the two new faces together.", "The slab's two sides differ, so its energy and stress are their means, and any pair of numbers is in the order of the terminations.", "The slab is bare and stoichiometric. A learned potential (PET-OMat) chose its cut and starting positions, from which r²SCAN relaxed it, with its middle held. A reconstruction may have been missed, and no other thickness was tried."], "caution": "The crystal's structure or ground state is in some doubt; see the notes after the results.", "values": {"mean_surface_energy_J_per_m2": 1.64, "work_function_eV": [3.34, 4.26], "mean_tensile_surface_stress_averaged_over_directions_N_per_m": 1.2, "outer_atoms_move_out_from_slab_middle_A": [{"Y": -0.22, "Cu": -0.14}, {"Cu": -0.11}]}, "structure": {"cell": {"a": 4.998, "c": 4.033}, "sites": [["Y", "1a", 0, 0, 0], ["Cu", "2c", "1/3", "2/3", 0], ["Cu", "3g", 0.5, 0, 0.5]], "relaxed_in": "r²SCAN", "starting_structure": "a measured one from the Crystallography Open Database", "slab": {"atoms": 30, "thickness_A": 14.8, "surface_cell": {"a": 5.0, "b": 6.42, "gamma": 67.1}}}, "ground_state": {"method": "r²SCAN", "program": "dft", "energy_above_hull_meV_per_atom": 0, "magnetic_order": "none"}, "notes_on_the_results": {"notes": ["Another cut of this face gives 1.62 J/m², as the mean of its two sides.", "Another cut of this face gives 1.65 J/m².", "The remaining notes are on the crystal's structure and ground state.", "Learned potentials relaxed some other structures of this formula and put them higher, and DFT didn't calculate them, so one may still be lower."]}, "run_times": {"this_property": ["The learned potential PET-OMat, first guess at the structure, which DFT may not use (6 atoms): 8 s on 4 vCPUs (Intel Xeon).", "The learned potential PET-OMat, screening and relaxations of candidate slabs, 3 runs (at most 112 atoms): from 42 s (1 face) to 3.5 min (12 faces) on 16 vCPUs, summing to 4.9 min.", "r²SCAN relaxation in a fixed cell, 5 runs (cell with vacuum, 4 steps): from 21 s (24 atoms, 64 k-points) to 2.1 min (60 atoms, 24 k-points) on 16 vCPUs, summing to 5.4 min.", "r²SCAN single point, 6 runs: from 16 s (24 atoms, 121 k-points, cell with vacuum) to 3.4 min (60 atoms, 54 k-points, cell with vacuum) on 16 vCPUs, summing to 8.4 min.", "r²SCAN single point, 3 runs (6 atoms): from 14 s (2,057 k-points) to 38 s (2,662 k-points) on 4 vCPUs, summing to 86 s.", "Together these used 5.1 vCPU-hours.", "These runs were for 5 cuts of its faces together."]}}